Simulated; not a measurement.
{"material": "amorphous Ge₃₈Sb₁₃Te₃₀S₁₉", "family": "selector and phase-change alloys", "design": {"base": "Ge", "second": "Te", "second_percent": 30, "third": "Sb", "third_percent": 13, "fourth": "S", "fourth_percent": 19}, "nominal_atomic_percent": {"Ge": 38.0, "S": 19.0, "Sb": 13.0, "Te": 30.0}, "method": "A learned potential (a NEP) cooled 6 melts of about 100 atoms (starting temperature 1200 K) at 0.7 K/ps, under 0.3 GPa, and another, PET-MAD, annealed them. r²SCAN+rVV10 then relaxed each glass's atoms and volume at 0 K. The melts were cooled under a load, which was chosen to bring six trial glasses near their measured densities. So fast a quench leaves more disorder than a real glass has, and the composition may really crystallise or unmix. The cells were relaxed in r²SCAN+rVV10 at one k-point, without spin, first by VASP and then more tightly by our DFT code, which moved a cell's atoms by up to 0.34 Å. The density, the neighbours, the spectrum and HSE06's levels are our DFT code's, of the cells as it left them. The moduli, the formation energy and any dielectric constant are VASP's, of the cells as VASP had left them. A cell counts as relaxed if no force is over 0.15 eV/Å. A learned potential proposes how the ions follow a strain or a field, and directions in which it slides are pinned. That can leave one cell's modulus a fifth too high. The moduli are Voigt's averages, an upper bound. Neighbours are counted within 0.4 Å of the sum of their covalent radii but not across four-membered rings, and their means are over the atoms. The mean bond length averages each kind of bond's median. The formation energy is from the elements' crystals and molecules, whose runs had their own cutoff and k-meshes, with no correction. The electrons' responses are plain r²SCAN's. The spectrum is our DFT code's, of independent electrons on a 2×2×2 mesh, with the empty bands raised by HSE06's shift. Tauc's line is fitted where α is 100,000 to 400,000 per cm. The index is at 1550 nm, from that spectrum alone. The index leaves out the defects' absorption, below the Tauc gap or under 0.25 eV in r²SCAN. A nearly gapless cell's index can be a fifth from the others'. In plain r²SCAN the mean gap of the cells is 0.50 eV at Γ, but 0.32 eV on the spectrum's mesh, so a gap at Γ can overstate a cell's band gap.", "check_against_measurements": {"summary": "Against measurements on chalcogenide films and glasses, this method's mean error, and its root-mean-square error in a change, were: density 3% low and 4% (32 cases, and 1 with no value); Young's modulus 14% low and 20% (32 cases); index 7% high and 11% (18 cases); dielectric constant κ 4% high and 24% (8 cases, and 2 with no value); Tauc gap 22% low and 29% (27 cases). Over amorphous materials of all sorts, they were 1% high and 2% for 50 bond lengths, and 1% high and 13% for 53 coordination numbers. Between like materials the Tauc gap did no better than predicting no change. There were too few cases to judge dielectric constant κ. No formation energy or thermal conductivity was compared. The check didn't have our DFT code's relaxation, spectra and levels, so the errors with those are untested.", "properties": {"density": {"bar": "met", "least_change_taken_as_resolved": "10%"}, "Young's modulus": {"bar": "missed, with an error in a change of 20%, against a bar of 13% and 44% for predicting no change", "least_change_taken_as_resolved": "22%"}, "refractive index": {"bar": "missed, with an error in a change of 11%, against a bar of 3.5% and 22% for predicting no change", "least_change_taken_as_resolved": "13%"}, "mean bond length": {"bar": "missed, with an error in a change of 2.7% among films, against a bar of 2% and 22% for predicting no change", "least_change_taken_as_resolved": "4%"}, "mean coordination number": {"bar": "missed, with an error in a change of 13% (15% among films), against a bar of 10% and 69% for predicting no change", "least_change_taken_as_resolved": "17%"}}, "failed": {"Tauc gap, between like materials": "an error in a change of 29%, against a bar of 9% and 24% for predicting no change"}}, "density_g_per_cm3": {"mean": 5.066, "standard_error": 0.032, "cells": 6}, "youngs_modulus_gpa": null, "refractive_index": {"mean": 4.34, "standard_error": 0.088, "cells": 6}, "static_dielectric_constant": {"mean": 28.943, "standard_error": 3.162, "cells": 2}, "tauc_gap_ev": {"mean": 0.574, "standard_error": 0.057, "cells": 6}, "mean_coordination": {"mean": 2.933, "standard_error": 0.006, "cells": 6}, "mean_bond_length_angstrom": {"mean": 2.609, "standard_error": 0.009, "cells": 6}, "formation_energy_ev_per_atom": {"mean": -0.023, "standard_error": 0.004, "cells": 6}, "reuss_lower_bound_on_youngs_modulus_gpa": null, "neighbours": {"Ge": {"Ge": {"number": 0.825, "median_distance_angstrom": 2.527}, "S": {"number": 0.947, "median_distance_angstrom": 2.322}, "Sb": {"number": 0.285, "median_distance_angstrom": 2.716}, "Te": {"number": 1.496, "median_distance_angstrom": 2.699}}, "S": {"Ge": {"number": 1.895, "median_distance_angstrom": 2.322}, "Sb": {"number": 0.36, "median_distance_angstrom": 2.485}}, "Sb": {"Ge": {"number": 0.833, "median_distance_angstrom": 2.716}, "S": {"number": 0.526, "median_distance_angstrom": 2.485}, "Sb": {"number": 0.513, "median_distance_angstrom": 2.929}, "Te": {"number": 1.308, "median_distance_angstrom": 2.901}}, "Te": {"Ge": {"number": 1.894, "median_distance_angstrom": 2.699}, "Sb": {"number": 0.567, "median_distance_angstrom": 2.901}}}, "spectrum": {"note": "Near and below the gap it includes the defect states that so fast a quench leaves. There one cell's transition can dominate, and so coarse a mesh can exaggerate it. Points that those lowest transitions dominate are left out.", "photon_energy_ev": [0.1, 1.1, 1.6, 2.1, 2.6, 3.1, 3.6], "epsilon_2": [0.0, 6.404, 10.958, 12.865, 14.598, 14.978, 14.554]}, "each_cells_hse06_gap_between_levels_at_gamma_ev": [0.811, 0.837, 0.634, 0.754, 0.611, 0.701], "hse06_shift_of_the_spectrum_ev": 0.286, "each_cells_refractive_index": [4.075, 4.263, 4.39, 4.627, 4.166, 4.527], "notes_on_the_results": {"why_null": "Values of youngs_modulus_gpa and reuss_lower_bound_on_youngs_modulus_gpa that aren't known to be sound are left out.", "remarks": ["Cell 2 gave no response to a field. As VASP had left it, its Born charges missed their sum rule by over 0.1 e an atom, as a stalled run's can, and it is left out.", "Cell 4 gave no response to a field. As VASP had left it, its Born charges missed their sum rule by over 0.1 e an atom, as a stalled run's can, and it is left out.", "HSE06's highest filled and lowest empty levels at Γ may be a defect's.", "HSE06's shift is how much further apart it puts the six levels on each side of the gap, on average, than r²SCAN does.", "Tauc's line is fitted to the cells' mean r²SCAN spectrum of independent electrons, raised by HSE06's shift, where α is 100,000 to 400,000 cm⁻¹.", "The cells that have a spectrum have a mean density of 5.066 g/cm³.", "These cells' mean spectrum absorbs at the index's wavelength (α is about 40,000 cm⁻¹), so that figure is the real part."]}, "run_times": ["melt and quench on a learned NEP in LAMMPS, and an anneal on PET-MAD-S 1.6, 6 runs (97 to 103 atoms): 820 to 888 s each on 4 vCPUs (AMD EPYC, Intel Xeon).", "r²SCAN+rVV10 relaxation in our DFT code, 6 runs (97 to 103 atoms): 64 to 172 s each on 8 vCPUs (AMD EPYC).", "r²SCAN optical spectrum and HSE06 levels in our DFT code, 6 runs (97 to 103 atoms): 93 to 348 s each on 16 vCPUs (AMD EPYC, Intel Xeon)."]}